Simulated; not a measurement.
{"material": "amorphous SiO₂/largely crystalline HfO₂ with an oxide layer of 50% Be and 50% P, at 3.6×10¹⁴ cations/cm²", "family": "thinner and thicker dipole layers between amorphous silica and largely crystalline hafnia", "design": {"dopant": "P", "codopant": "Be", "share": 50, "cations": 4}, "added_cations_1e14_per_cm2": {"Be": 1.81, "P": 1.81}, "method": "Learned potentials made this structure. NEP89 quenched the two films, and PET-MAD relaxed them, and then, with every mass set to 25 u, melted the middle of the stack at 5000 K, held it at 3200 K for 4.5 ps, cooled it to 1400 K in 9 ps and then to 100 K, and relaxed it. r²SCAN at 500 eV (PAW, Γ point, dipole correction) then relaxed it for up to 12 steps, towards 0.12 eV/Å. Atoms tagged 0 stayed where the potentials put them, and those tagged 2 moved as one body. The undoped stacks' and crystalline oxides' values were calculated beforehand in the DFT code, with the same PAW files. A threshold shift is the vacuum step of a blank, which is the same stack with a layer of HfO₂, less this stack's. In trials with P alone, at eight cations a cell, no chain of bonds joined the silica to the hafnia in 3 of 16 cells. The shift of such a cell is that of two separate faces with the oxide between them, and not of a bonded gate stack. The blank's layer has as many cations as this one. What HSE06 adds to the blank is taken from a blank with eight. No cell was tested for whether bonds still join the silica to the hafnia.", "check_against_measurements": "At this dose the method failed its check. With La, Al and Y, mean shifts from the blank were 0.165 V off, where predicting no shift gives 0.166, though the three came out in the measured order. From the stack with no layer, which wasn't the check's zero, they were 0.05 V off. The measured values were interpolated or scaled from other doses, and the other elements and quantities are unchecked at this one. No measured shift was compared for Be. No measured shift was compared for P.", "limits": "There is no silicon channel, gate metal or fixed charge, and the layer was put at the interface by hand. The potentials have no explicit long-range electrostatics. PET-MAD's energies favour large dipoles more than r²SCAN's do, so it probably exaggerates differences between layers. The slab's free faces can set its gap. The melt's height is fixed by an assumed volume for each oxide, which the added thickness mostly repeats.", "note": "This is one small glass. Its step scatters from glass to glass by 0.6 to 1.2 V, depending on the layer, so only the mean of many is a prediction. A state's shares are as the DFT code divides it among the atoms, and another division would give other shares.", "zero_of_the_shifts": "The blank only adds HfO₂ to HfO₂, which should shift nothing, yet its vacuum step lies 0.21 ± 0.05 V from that of the stack with no layer, for an unknown cause. So the zero of these shifts is unsure by about that much, and those from the blank were mostly more negative than the measured ones. This layer's mean shift is negative from the blank and positive from the stack with no layer, so the calculation doesn't show which way it moves a threshold.", "threshold_shift_of_all_cells_V": {"mean": -0.17, "standard_error": 0.089, "cells": 127, "mean_from_the_stack_with_no_layer": 0.041}, "r2SCAN": {"vacuum_step_hafnia_less_silica_eV": -1.25, "slab_gap_eV": 4.065, "highest_filled_state_shares": {"Si": 0.02, "O": 0.94, "Hf": 0.02, "P": 0.0, "Be": 0.02}, "lowest_empty_state_shares": {"Si": 0.0, "O": 0.39, "Hf": 0.6, "P": 0.0, "Be": 0.01}, "threshold_shift_V": -0.493, "largest_force_left_eV_per_angstrom": 0.061, "dopants": {"Be": {"effective_coordination_number": 2.84, "oxygen_bond_angstrom": 1.536, "share_of_its_oxygens_on_Si": 0.33, "share_of_its_oxygens_on_Hf": 0.33}, "P": {"effective_coordination_number": 3.95, "oxygen_bond_angstrom": 1.529, "share_of_its_oxygens_on_Si": 0.25, "share_of_its_oxygens_on_Hf": 0.5}}, "Si_O_Si_bridges": 41, "oxygens_on_one_Si": 14, "O_O_bonds": 0}, "structure_from_the_learned_potentials": {"cell_angstrom": [10.5, 10.5, 28.0], "elements": "Si O O O O O O Si O Si O O Si O Si Si O O O O O O O Si O Si Si Si O Si O O Si O Si O O O Si Si O O O O O O Si Si O O O O O O Si Si O O O O O Si Si O O O O Si O Si O Si O Hf Hf O Hf Hf Hf O O Hf Hf O O Hf Hf O Hf O O O O O O O Hf O Hf Hf O O O Hf O O O O O O Hf O O Hf O O O Hf O O O Hf O O O Hf O Hf O O O O O O O Hf Hf O Hf Hf O O O O O O P O P O Be O Be O O", "tags": "00010101010100010110011010101001110000010110100111100011001011001011111012222121222122121121212221111221221122111111122222211221112121211221211111111111111", "positions_angstrom": [[4.192, 7.309, 6.414], [10.113, 2.678, 7.09], [5.676, 0.878, 5.292], [5.545, 2.065, 12.715], [7.445, 2.252, 6.798], [4.296, 6.865, 12.843], [2.158, 2.069, 6.569], [7.159, 6.201, 14.577], [2.629, 6.923, 6.187], [1.347, 1.999, 12.6], [1.363, 6.406, 8.515], [2.599, 7.387, 10.817], [7.486, 5.762, 8.749], [6.693, 7.176, 8.636], [5.198, 10.013, 6.112], [8.46, 0.299, 9.949], [8.448, 8.192, 6.548], [7.512, 5.446, 10.317], [8.554, 7.659, 11.438], [10.499, 6.681, 6.147], [5.989, 3.708, 5.425], [3.662, 2.788, 10.694], [0.237, 7.897, 10.262], [3.377, 1.341, 7.365], [10.466, 8.851, 12.835], [1.363, 6.176, 6.887], [10.226, 10.07, 13.924], [5.959, 2.256, 6.175], [5.981, 9.65, 16.914], [1.162, 3.162, 7.251], [6.44, 9.789, 7.133], [9.252, 5.0, 12.015], [1.297, 6.716, 10.104], [9.662, 10.197, 10.856], [8.837, 1.728, 7.395], [5.156, 6.067, 6.055], [8.263, 9.516, 8.951], [6.666, 4.734, 7.795], [5.213, 7.354, 9.253], [0.298, 4.952, 12.421], [4.788, 8.552, 5.508], [5.883, 9.582, 12.835], [4.718, 6.053, 10.151], [4.737, 2.256, 7.275], [7.31, 0.649, 11.003], [1.644, 3.34, 8.806], [6.424, 5.077, 6.201], [9.198, 0.947, 17.645], [8.666, 0.068, 13.874], [2.905, 2.076, 13.059], [0.699, 3.468, 12.89], [8.926, 6.031, 8.065], [8.643, 1.626, 9.003], [3.774, 10.405, 6.781], [4.13, 1.804, 11.977], [8.14, 6.105, 11.675], [4.245, 7.67, 8.012], [7.83, 5.786, 5.7], [4.986, 8.336, 10.622], [1.404, 4.589, 6.564], [0.438, 5.931, 13.711], [9.849, 8.665, 11.363], [8.938, 6.659, 6.555], [8.978, 0.225, 6.783], [0.602, 0.879, 13.463], [2.813, 1.052, 8.862], [1.073, 5.415, 11.057], [2.353, 2.268, 9.857], [1.271, 1.783, 10.975], [4.068, 7.041, 11.277], [7.173, 6.138, 12.954], [8.029, 9.513, 7.341], [0.874, 9.521, 18.971], [9.437, 1.576, 22.281], [4.189, 9.409, 21.18], [0.69, 7.97, 22.704], [5.938, 1.574, 22.281], [0.723, 2.984, 17.47], [9.437, 6.825, 22.28], [3.833, 7.231, 18.569], [2.439, 8.292, 20.887], [7.687, 9.412, 21.183], [2.438, 6.822, 22.277], [5.861, 7.083, 17.188], [0.685, 5.529, 22.646], [0.688, 4.158, 21.178], [9.465, 5.937, 18.663], [7.683, 5.532, 22.653], [2.362, 0.307, 18.584], [2.52, 9.5, 16.997], [7.689, 2.724, 22.707], [3.149, 5.415, 14.478], [5.938, 3.044, 20.892], [4.226, 9.925, 18.944], [7.689, 7.973, 22.708], [4.187, 7.97, 22.706], [7.686, 4.162, 21.181], [5.872, 4.158, 17.078], [4.311, 8.486, 17.088], [7.624, 8.285, 17.177], [9.173, 9.878, 17.224], [2.438, 3.042, 20.886], [4.186, 2.721, 22.706], [6.954, 0.618, 12.934], [7.683, 0.283, 22.656], [9.426, 0.323, 20.696], [7.755, 1.573, 18.125], [7.417, 9.46, 19.051], [0.69, 2.72, 22.705], [2.433, 0.318, 20.695], [2.365, 5.942, 18.677], [7.722, 4.409, 18.777], [4.111, 4.668, 19.036], [6.118, 0.36, 18.586], [0.031, 1.354, 18.481], [5.024, 1.841, 17.573], [0.318, 9.434, 15.298], [0.688, 9.408, 21.179], [9.437, 8.297, 20.892], [5.933, 0.322, 20.696], [0.685, 0.28, 22.648], [4.188, 4.16, 21.179], [2.434, 5.568, 20.694], [7.984, 4.986, 15.295], [4.047, 3.155, 15.637], [5.938, 6.822, 22.28], [5.932, 5.571, 20.694], [5.874, 5.638, 18.572], [9.758, 4.624, 17.07], [1.673, 6.772, 16.671], [4.188, 0.279, 22.651], [0.868, 4.309, 18.994], [5.939, 8.295, 20.892], [2.385, 2.018, 17.653], [9.426, 5.572, 20.695], [0.299, 5.786, 15.65], [7.937, 3.566, 16.78], [9.438, 3.046, 20.892], [2.438, 1.573, 22.278], [0.581, 8.658, 17.133], [4.188, 5.528, 22.65], [1.478, 4.092, 15.867], [9.452, 2.137, 16.454], [9.599, 7.202, 16.853], [5.543, 5.816, 14.764], [6.527, 2.399, 15.648], [4.217, 6.469, 14.365], [3.974, 7.728, 15.166], [5.268, 2.827, 16.439], [7.758, 6.923, 18.703], [2.902, 4.078, 15.23], [0.656, 6.96, 18.99], [4.985, 9.688, 11.617], [4.05, 0.306, 11.388], [7.538, 7.611, 15.22]]}, "structure_after_r2SCAN": {"cell_angstrom": [10.5, 10.5, 28.0], "elements": "Si O O O O O O Si O Si O O Si O Si Si O O O O O O O Si O Si Si Si O Si O O Si O Si O O O Si Si O O O O O O Si Si O O O O O O Si Si O O O O O Si Si O O O O Si O Si O Si O Hf Hf O Hf Hf Hf O O Hf Hf O O Hf Hf O Hf O O O O O O O Hf O Hf Hf O O O Hf O O O O O O Hf O O Hf O O O Hf O O O Hf O O O Hf O Hf O O O O O O O Hf Hf O Hf Hf O O O O O O P O P O Be O Be O O", "tags": "00010101010100010110011010101001110000010110100111100011001011001011111012222121222122121121212221111221221122111111122222211221112121211221211111111111111", "positions_angstrom": [[4.192, 7.309, 6.414], [10.113, 2.678, 7.09], [5.676, 0.878, 5.292], [5.466, 2.091, 12.7], [7.445, 2.252, 6.798], [4.234, 6.891, 12.795], [2.158, 2.069, 6.569], [6.999, 6.165, 14.484], [2.629, 6.923, 6.187], [1.268, 1.962, 12.543], [1.363, 6.406, 8.515], [2.519, 7.363, 10.822], [7.486, 5.762, 8.749], [6.693, 7.176, 8.636], [5.198, 10.013, 6.112], [8.42, 0.305, 9.948], [8.448, 8.192, 6.548], [7.459, 5.392, 10.292], [8.467, 7.617, 11.404], [10.499, 6.681, 6.147], [5.989, 3.708, 5.425], [3.608, 2.804, 10.698], [0.156, 7.872, 10.24], [3.377, 1.341, 7.365], [10.362, 8.793, 12.813], [1.363, 6.176, 6.887], [10.132, 10.045, 13.862], [5.959, 2.256, 6.175], [5.82, 9.628, 16.769], [1.162, 3.162, 7.251], [6.44, 9.789, 7.133], [9.146, 4.957, 12.015], [1.228, 6.703, 10.091], [9.598, 10.182, 10.872], [8.837, 1.728, 7.395], [5.156, 6.067, 6.055], [8.263, 9.516, 8.951], [6.666, 4.734, 7.795], [5.213, 7.354, 9.253], [0.208, 4.908, 12.353], [4.788, 8.552, 5.508], [5.838, 9.606, 12.804], [4.689, 6.064, 10.14], [4.737, 2.256, 7.275], [7.246, 0.661, 10.972], [1.644, 3.34, 8.806], [6.424, 5.077, 6.201], [9.054, 0.902, 17.497], [8.594, 0.082, 13.829], [2.814, 2.076, 13.032], [0.592, 3.42, 12.824], [8.926, 6.031, 8.065], [8.643, 1.626, 9.003], [3.774, 10.405, 6.781], [4.06, 1.812, 11.97], [8.049, 6.066, 11.649], [4.245, 7.67, 8.012], [7.83, 5.786, 5.7], [4.922, 8.355, 10.596], [1.404, 4.589, 6.564], [0.368, 5.909, 13.616], [9.755, 8.632, 11.336], [8.938, 6.659, 6.555], [8.978, 0.225, 6.783], [0.539, 0.822, 13.383], [2.813, 1.052, 8.862], [0.97, 5.374, 10.991], [2.33, 2.259, 9.844], [1.225, 1.747, 10.923], [4.004, 7.054, 11.237], [7.012, 6.091, 12.865], [8.029, 9.513, 7.341], [0.696, 9.492, 18.843], [9.254, 1.564, 22.123], [4.006, 9.397, 21.022], [0.507, 7.958, 22.546], [5.755, 1.562, 22.123], [0.587, 2.947, 17.318], [9.254, 6.813, 22.122], [3.65, 7.218, 18.455], [2.256, 8.281, 20.729], [7.504, 9.4, 21.025], [2.256, 6.81, 22.119], [5.683, 7.064, 17.071], [0.502, 5.518, 22.488], [0.505, 4.147, 21.02], [9.3, 5.896, 18.509], [7.5, 5.52, 22.495], [2.181, 0.291, 18.438], [2.346, 9.468, 16.883], [7.506, 2.712, 22.549], [3.02, 5.356, 14.306], [5.755, 3.033, 20.734], [4.058, 9.911, 18.794], [7.506, 7.962, 22.549], [4.004, 7.958, 22.548], [7.504, 4.15, 21.023], [5.723, 4.105, 16.932], [4.144, 8.478, 16.985], [7.456, 8.256, 17.045], [9.006, 9.83, 17.106], [2.255, 3.03, 20.728], [4.003, 2.709, 22.547], [6.884, 0.653, 12.911], [7.5, 0.271, 22.498], [9.243, 0.311, 20.538], [7.615, 1.544, 17.974], [7.233, 9.436, 18.902], [0.507, 2.709, 22.547], [2.251, 0.306, 20.537], [2.203, 5.908, 18.515], [7.557, 4.374, 18.628], [3.933, 4.643, 18.866], [5.953, 0.344, 18.432], [-0.094, 1.303, 18.316], [4.884, 1.79, 17.375], [0.202, 9.427, 15.24], [0.506, 9.397, 21.021], [9.254, 8.285, 20.734], [5.75, 0.31, 20.537], [0.502, 0.268, 22.49], [4.005, 4.148, 21.02], [2.252, 5.556, 20.536], [7.844, 4.963, 15.188], [3.914, 3.121, 15.457], [5.755, 6.81, 22.122], [5.749, 5.559, 20.536], [5.703, 5.604, 18.42], [9.606, 4.556, 16.932], [1.529, 6.701, 16.543], [4.005, 0.267, 22.493], [0.694, 4.283, 18.842], [5.756, 8.283, 20.734], [2.26, 2.023, 17.554], [9.243, 5.56, 20.536], [0.14, 5.739, 15.535], [7.795, 3.509, 16.653], [9.255, 3.034, 20.734], [2.255, 1.561, 22.12], [0.427, 8.6, 17.046], [4.005, 5.516, 22.492], [1.342, 4.044, 15.724], [9.312, 2.08, 16.301], [9.44, 7.149, 16.707], [5.394, 5.772, 14.703], [6.397, 2.369, 15.473], [4.077, 6.425, 14.283], [3.785, 7.66, 15.098], [5.13, 2.793, 16.259], [7.597, 6.886, 18.556], [2.749, 4.019, 15.05], [0.482, 6.933, 18.831], [4.933, 9.707, 11.593], [3.98, 0.315, 11.383], [7.366, 7.589, 15.099]]}, "run_times": ["melt and quench of 2 cells with the learned potential PET-MAD, 64 runs (155 atoms): 3,953 to 5,178 s each on 4 vCPUs (AMD EPYC).", "r²SCAN relaxation, 128 runs (155 atoms): 99 to 904 s each on 16 vCPUs (AMD EPYC, Intel Xeon).", "HSE06 single point, 3 runs (155 atoms): 358 to 512 s each on 16 vCPUs (AMD EPYC)."]}